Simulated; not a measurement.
{"formula": "CeMn4Al8", "space_group": "I4/mmm", "property": "magnetic moments under pressure", "method": {"name": "r²SCAN, from cells of slightly less and more volume with the shape and atoms relaxed, at 0 K", "program": "dft", "known_error": "In our tests of r²SCAN on three strongly magnetic metals, the net moment's fall with pressure was within 12% of the measured one in two of them, but three times too small in YFe₂, and in 29 crystals whose d ln m/d ln V was 1 or more, another meta-GGA found no magnetic order in half, and typically differed by a factor of two in the rest."}, "notes": ["The remaining notes are on the crystal's structure and ground state.", "r²SCAN leaves the 4f electron of trivalent Ce at the Fermi level, which can make an insulator a metal. A partly filled 4f shell has several states in r²SCAN, and a calculation can end in one that is up to 0.1 eV per atom above the lowest.", "r²SCAN can give a metal moments that are too large, or that the real one lacks, and can choose the wrong order."], "structure": {"cell": {"a": 8.974, "c": 5.103}, "sites": [["Ce", "2a", 0, 0, 0], ["Mn", "8f", 0.25, 0.25, 0.25], ["Al", "8i", 0.3446, 0, 0], ["Al", "8j", 0.2768, 0.5, 0]], "relaxed_in": "r²SCAN", "starting_structure": "a calculated one from the Materials Project"}, "values": {"log_moment_slope_with_log_volume": 1.4, "hydrostatic_bulk_modulus_GPa": 88.9}, "ground_state": {"method": "r²SCAN", "program": "dft", "energy_above_hull_meV_per_atom": 1, "magnetic_order": "antiferromagnetic"}, "notes_on_the_results": {"notes": ["With 2% less and more volume (steps of 0.02 in ln V), and the shape and atoms relaxed, in the same magnetic order, the pressure changes by +1.87 and −1.69 GPa, which is a bulk modulus of 88.9 GPa. Each 1% of volume changes a by 0.30% and c by 0.40%.", "The integral of the spin density's size, which is 1.10 μB per atom, changes by −2.85% when squeezed and by +2.77% when stretched, so d ln m/d ln V is 1.40."]}, "run_times": {"this_property": ["r²SCAN relaxation in a fixed cell, 5 runs (26 atoms, 250 k-points, spin-polarised): from 79 s (1 step) to 2.4 min (3 steps) on 16 vCPUs (AMD EPYC), summing to 9.6 min."]}}